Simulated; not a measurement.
{"formula": "GaCl", "space_group": "C2/m", "property": "relaxed structure and formation energy", "method": {"name": "r²SCAN+rVV10", "program": "dft", "known_error": "On layered crystals in our tests, it missed measured formation enthalpies by 0.08 eV per atom and volumes by 1.9% on average. Its competing phases and elements may have used any of our builds. Put on one zero, their energies agreed within 0.13 meV per atom in nine of ten, but about one magnetic run in fifty ended in another state."}, "notes": ["A learned potential took the relaxation's first steps, and DFT finished it. No distortion of lower symmetry was looked for, except any that an order of spins or orbitals brings, so the crystal may be unstable against one.", "The hull is built from a list of measured and predicted phases of these elements, in the same method. Most of those were relaxed by a learned potential and then loosely by DFT, which in a few left the potential's cell as it was.", "The formation energy is relative to α-Ga and Cl₂ molecules."], "caution": "Some of these results are doubtful; see the notes after them.", "structure": {"cell": {"a": 8.756, "b": 4.603, "c": 5.897, "beta": 116.55}, "sites": [["Ga", "4i", 0.1994, 0, -0.0017], ["Cl", "4i", 0.0945, 0, 0.3126]], "relaxed_in": "r²SCAN+rVV10", "before_relaxation": {"source": "a calculated one from the Alexandria database", "space_group": "C2/m", "cell": {"a": 8.655, "b": 4.716, "c": 6.879, "beta": 112.3}, "sites": [["Ga", "4i", 0.2001, 0, 0.0001], ["Cl", "4i", 0.0813, 0, 0.2696]]}}, "values": {"formation_energy_eV_per_atom": -0.9, "energy_above_hull_meV_per_atom": 44, "cohesive_energy_eV_per_atom": 3.07, "band_gap_eV": 0.73, "gap_is_direct": false, "least_direct_gap_eV": 0.82, "density_g_per_cm3": 3.29, "volume_Å3_per_atom": 26.58, "magnetic_order": "none", "dimensions_of_bonding": 2, "is_polar": false, "nearest_neighbours_Å": {"Ga–Cl": 2.4}, "neighbours": {"Ga": "2 Cl at 2.40 and 2.41 Å and 2 Ga at 2.46 Å", "Cl": "2 Ga at 2.40 and 2.41 Å (93° apart)"}, "lowest_mixture_of_other_formulas": [{"formula": "GaCl2", "space_group": "C2/m", "share_of_atoms": 0.75, "formation_energy_eV_per_atom": -1.258, "structure_is_by_analogy": true}, {"formula": "Ga", "share_of_atoms": 0.25}], "energy_above_that_mixture_meV_per_atom": 44}, "notes_on_the_results": {"notes": ["The strongest bonds, judged by their lengths, form layers, and the shortest contact between those is Cl–Cl at 3.30 Å.", "The GaCl₂ in the mixture lies 30 meV per atom below a measured form, which is in space group Pnna (COD 2107309).", "Learned potentials relaxed some other structures of this formula and put them higher, and DFT didn't calculate them, so one may still be lower.", "No moments survive from a start with parallel spins.", "The band gap is indirect, from the zone-boundary point k = (1, 0, 0) to the zone-boundary point k = (0, 0, 0.5). The least direct gap lies at the zone-boundary point k = (1, 0, 0). Here k is in the reciprocal axes of the conventional cell.", "At its size, the gap in r²SCAN+rVV10 is typically 20 to 40% too narrow, by our tests, and can be under half the real one."]}, "run_times": {"relaxation_and_ground_state": ["The learned potential PET-MAD, first guess at the structure, which DFT may not use (4 atoms): 10 s on 4 vCPUs (AMD EPYC).", "r²SCAN+rVV10 single point (4 atoms, 72 k-points, spin-polarised): 15 s on 4 vCPUs (Intel Xeon).", "r²SCAN+rVV10 relaxation, 2 runs (4 atoms, 200 k-points): 7 s (2 steps) and 17 s (9 steps) on 4 vCPUs (Intel Xeon).", "r²SCAN+rVV10 relaxation (4 atoms, 384 k-points, 5 steps): 8 s on 16 vCPUs (Intel Xeon).", "r²SCAN+rVV10 single point with band energies (4 atoms, 245 k-points, bands at 310 k-points): 5 s on 16 vCPUs (Intel Xeon).", "r²SCAN+rVV10 single point with band energies, 2 runs (4 atoms, 245 k-points): 14 s (bands at 11 k-points) and 16 s (bands at 27 k-points) on 4 vCPUs (Intel Xeon).", "Together these used 8.7 vCPU-minutes."]}}